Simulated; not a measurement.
{"formula": "Ca2Sb2O7", "space_group": "Imma", "property": "point defect", "of": {"defect": "interstitial Sb"}, "method": {"name": "HSE06 supercell at one k-point, with the atoms held where r²SCAN left them after a search in PBEsol, and corrected for its size", "program": "VASP 6.6.1, with our DFT code for the band gap and the permittivities, and pydefect 0.10.1 for the correction", "known_error": "This sort of defect wasn't checked systematically, but donors' levels deeper than 0.1 eV were 0.3 eV from measured ones on average, and anion vacancies' 0.5 eV."}, "notes": ["Charges from +5 to +1 were calculated, in a supercell of 88 atoms whose images lie 10.5 Å apart. There, at one mean-value k-point, away from Γ, VASP relaxed 19 defect structures with PBEsol, and then, with r²SCAN, the best at each charge that the defect held. A relaxation stops, often at its first step in the second functional, once it is predicted to gain under 4 meV more in the first or 8 meV in the second, and that gain is counted. One that runs out of steps may have up to 50 meV left. The size correction (after Kumagai and Oba) uses a static permittivity of 12 to 21 by axis.", "The remaining notes are on the crystal's structure and ground state.", "The gap in r²SCAN is typically 20 to 30% too narrow, by our tests."], "caution": "Some of these results are doubtful; see the notes after them.", "structure": {"cell": {"a": 7.314, "b": 10.228, "c": 7.479}, "sites": [["Ca", "4a", 0, 0, 0], ["Ca", "4c", 0.25, 0.25, 0.25], ["Sb", "4b", 0, 0, 0.5], ["Sb", "4d", 0.25, 0.25, 0.75], ["O", "4e", 0, 0.25, 0.8472], ["O", "8h", 0, 0.0938, 0.2713], ["O", "16j", 0.2086, 0.1182, 0.5634]], "relaxed_in": "r²SCAN", "starting_structure": "a calculated one from the Materials Project"}, "values": {"host_band_gap_eV": 3.78, "stable_charges": [5, 3, 2, 1, 0], "further_charges_may_be_stable": true, "transition_levels": [{"charges": "+5/+3", "above_valence_band_eV": 1.09, "below_conduction_band_eV": 2.7}, {"charges": "+3/+2", "above_valence_band_eV": 2.99, "below_conduction_band_eV": 0.8}, {"charges": "+2/+1", "above_valence_band_eV": 3.6, "below_conduction_band_eV": 0.19}, {"charges": "+1/0", "above_valence_band_eV": 3.76, "below_conduction_band_eV": 0.02, "kind": "shallow donor"}]}, "ground_state": {"method": "r²SCAN", "program": "our DFT code", "energy_above_hull_meV_per_atom": 0, "magnetic_order": "none"}, "notes_on_the_results": {"notes": ["VASP then ran HSE06 on five of the defect's structures and on the perfect cell, with the atoms held. Those are the states that were stable in r²SCAN or might become so, and the hybrid hasn't tested any other charge. The valence-band top is the perfect cell's highest level, moved by r²SCAN's step from its k-point to the true top, and the gap of 3.8 eV is HSE06's by our DFT code. These values leave out spin–orbit coupling, which hardly changes the ground state's gap.", "As the Fermi level rises through the gap, the defect's charge goes from +5 to +3, then +2, then +1, then 0. (+5/+3) lies 1.09 eV above the valence-band top and 2.70 eV below the conduction-band bottom. It takes more than one electron at once (negative U), and there the charge +4 lies 0.38 eV higher. (+3/+2) lies 2.99 eV above the valence-band top and 0.80 eV below the conduction-band bottom. (+2/+1) lies 3.60 eV above the valence-band top and 0.19 eV below the conduction-band bottom. (+1/0) is shallow: no supercell had that charge, and a hydrogen-like model with a calculated band mass of 0.35 free-electron masses binds it by roughly 0.018 eV. No negative state was found to be stable in the gap.", "Counting from the valence-band top, the study from r²SCAN's energies, in the same gap, has (+5/+3) at 1.12 eV; (+3/+2) at 2.78 eV; (+2/+1) at 3.39 eV; (+1/0) shallow, about 0.018 eV from the conduction-band bottom by a hydrogen-like model.", "At a charge of +3, it has 4 O at 1.97 to 2.39 Å, and one Ca atom has moved 2.3 Å away from it. At a charge of +2, with one unpaired electron and 57% of the atoms' spin on one Sb, it has 3 O at 2.09 to 2.55 Å, and one Ca atom has moved 1.9 Å away from it. At a charge of +1, it has 3 O at 1.93 to 2.08 Å, and one Ca atom has moved 2.1 Å away from it. At a charge of +5, it has 5 O at 1.88 to 2.11 Å, and one Ca atom has moved 2.5 Å away from it.", "No run was made at a charge of 0, so a deeper state there isn't ruled out. No run was made at a negative charge, since the search stops where PBEsol shows no level of the defect's own for more electrons, so such a state isn't ruled out. At a charge of +5 the correction for the cell's size is 4.2 eV. It takes the charge as a point, and hasn't been tested here at so high a charge, so what rests on that state is less sure than usual. No search was made for a distortion that traps its electron on the host's atoms, and one so light is taken to stay free.", "Each charge's spin was chosen at a k-point that splits degenerate levels, and in PBEsol unless another came close there, so a higher one may be the true one. Only its likeliest places were calculated, so a lower one may have been missed. At a charge of +3, +1 and +5 it has pushed one Ca so far that it may have taken that atom's site, and left that atom as the interstitial. The two may then cost less apart. Only the nearest neighbours are listed, so longer bonds may be left out.", "A shallow level's depth isn't the hybrid's own, since the model takes its mass and permittivity from the study in r²SCAN. HSE06 often makes so wide a gap too narrow, by a few tenths of an eV or, in the widest, by over 2 eV, so levels may lie further from one edge or both than is given, and one just inside the true gap may be missed.", "The remaining notes are on the crystal's structure and ground state.", "Only estimates put some other structures of this formula higher, so one may still be lower. They rest partly on a stored DFT result in our DFT code's r²SCAN+rVV10, shifted by a fit to the scale of our DFT code's r²SCAN, and partly on structures that a learned potential relaxed, and DFT didn't."]}, "run_times": {"this_property": ["Our DFT code, r²SCAN single point (22 atoms, 45 k-points): 6 s on 4 vCPUs (Intel Xeon 6975P-C).", "Our DFT code, HSE06 single point with band energies (22 atoms, 45 k-points, bands at 2 k-points): 1.9 min on 16 vCPUs (AMD EPYC).", "Our DFT code, r²SCAN single point with band energies (22 atoms, 4×4×4 k-mesh, bands at 4 k-points): 14 s on 4 vCPUs (Intel Xeon 6975P-C).", "Our DFT code, r²SCAN DFPT Γ-point phonons, permittivity and Born charges with their ground state (22 atoms, 45 k-points, further k-points of its own for the field's response): 55 s on 16 vCPUs (AMD EPYC).", "pydefect, finite-size charge corrections, 29 runs: 2 to 3 s each on 4 vCPUs, summing to 66 s.", "Its runs, timed or not, include those on the perfect crystal, and the semilocal search for the defect's structures."]}}